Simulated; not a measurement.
{"formula": "ZnGeO3", "space_group": "R-3", "property": "point defect", "of": {"defect": "Li on Zn's site"}, "method": {"name": "DD-RSH-CAM supercell at one k-point, with the atoms held where r²SCAN left them after a search in PBEsol, and corrected for its size", "program": "VASP 6.6.1, with our DFT code for the band gap and the permittivities, and pydefect 0.10.1 for the correction", "known_error": "Four deep acceptors' levels were 0.4 to 1.2 eV deeper than measured."}, "notes": ["Charges from +1 to −1 were calculated, in a supercell of 80 atoms whose images lie 9.9 Å apart. There, at one mean-value k-point, away from Γ, VASP relaxed eight defect structures with PBEsol, and then, with r²SCAN, the best at each charge that the defect held. A relaxation stops, often at its first step in the second functional, once it is predicted to gain under 4 meV more in the first or 8 meV in the second, and that gain is counted. One that runs out of steps may have up to 50 meV left. The size correction (after Kumagai and Oba) uses a static permittivity of 11.9 to 18.6 by axis.", "This Li has no valence electron left to give once the defect's charge is −1, so at +1 the further holes are on the host's atoms, some of which may have formed a new bond. Only the nearest neighbours are listed, so longer bonds may be left out.", "The remaining notes are on the crystal's structure and ground state.", "The gap in r²SCAN is typically 20 to 30% too narrow, by our tests."], "caution": "Some of these results are doubtful; see the notes after them.", "structure": {"cell": {"a": 4.966, "c": 13.852}, "sites": [["Zn", "6c", 0, 0, 0.1326], ["Ge", "6c", 0, 0, 0.3437], ["O", "18f", 0.015, 0.3765, 0.9237]], "relaxed_in": "r²SCAN", "starting_structure": "a calculated one from the Materials Project"}, "values": {"host_band_gap_eV": 5.83, "stable_charges": [1, 0, -1], "transition_levels": [{"charges": "+1/0", "above_valence_band_eV": 1.51, "below_conduction_band_eV": 4.33}, {"charges": "0/-1", "above_valence_band_eV": 1.85, "below_conduction_band_eV": 3.98}]}, "ground_state": {"method": "r²SCAN", "program": "our DFT code", "energy_above_hull_meV_per_atom": 16, "magnetic_order": "none"}, "notes_on_the_results": {"notes": ["VASP then ran DD-RSH-CAM on three of the defect's structures and on the perfect cell, with the atoms held. Those are the states that were stable in r²SCAN or might become so, and the hybrid hasn't tested any other charge. The valence-band top is the perfect cell's highest level, moved by r²SCAN's step from its k-point to the true top, and the gap of 5.8 eV is DD-RSH-CAM's by our DFT code. DD-RSH-CAM's share of exact exchange falls from 100% at short range to 25% at long range, which is the inverse of the crystal's electronic permittivity, and is half way between at 0.3 Å.", "As the Fermi level rises through the gap, the defect's charge goes from +1 to 0, then −1. (+1/0) lies 1.51 eV above the valence-band top and 4.33 eV below the conduction-band bottom. (0/−1) lies 1.85 eV above the valence-band top and 3.98 eV below the conduction-band bottom.", "Counting from the valence-band top, the study from r²SCAN's energies, in HSE06's gap of 4.4 eV, has (+1/0) unsettled at 0.06 eV; (0/−1) at 0.94 eV. That puts (0/−1) 3.48 eV below HSE06's conduction-band bottom. That study's energy at a charge of 0 isn't plain r²SCAN's, whose self-interaction tends to spread a carrier. The trapped hole's energy is taken from its orbital, as calculated in the same structure without that carrier.", "At a charge of −1, it has 6 O at 1.98 to 2.32 Å, where Zn had 6 O at 1.99 to 2.30 Å. At a charge of 0, with one unpaired electron and 80% of the atoms' spin on one O, it has 6 O at 1.97 to 2.30 Å, where Zn had 6 O at 1.99 to 2.30 Å. At a charge of +1, it has 6 O at 1.94 to 2.31 Å, where Zn had 6 O at 1.99 to 2.30 Å, and one O atom has moved 1.0 Å off its site.", "At a charge of +1, DD-RSH-CAM leaves a force of 1.9 eV/Å, net of any in the perfect cell, on an atom, so that state might gain up to some tenths of an eV by relaxing. With self-interaction taken out, the study in r²SCAN traps a hole 0.94 eV from the valence-band top, at a charge of 0. Methods can differ by half an eV or more on such a carrier, even on one structure.", "In the study in r²SCAN, the last hole at a charge of +1 is bound hardly more deeply, if at all, than one that traps itself in the perfect crystal, which gains 0.40 eV with its self-interaction avoided. So it may belong or pass to the host, and that charge may not be stable. In our tests on nine oxides of Zn, Cd or main-group metals, DD-RSH-CAM's gap was always wider than the measured one, by 0.7 eV on average. So this gap may be too wide, and levels may lie nearer one edge or both than is given.", "The remaining notes are on the crystal's structure and ground state.", "Learned potentials relaxed some other structures of this formula and put them higher, and DFT didn't calculate them, so one may still be lower."]}, "run_times": {"this_property": ["Our DFT code, r²SCAN DFPT permittivity and Born charges with their ground state (10 atoms, 98 k-points, further k-points of its own for the field's response): 6 s on 16 vCPUs (AMD EPYC).", "Our DFT code, RPA@r²SCAN dielectric matrix at one q-point with its ground state (10 atoms, 9 k-points, 885 empty bands, 150 eV screening cutoff): 11 s on 4 vCPUs (AMD EPYC).", "Our DFT code, DD-RSH-CAM single point (10 atoms, 4×4×4 k-mesh): 13 s on 16 vCPUs (AMD EPYC).", "Our DFT code, DD-RSH-CAM's screened stand-in single point with band energies (10 atoms, 4×4×4 k-mesh, bands at 1 k-point): 19 s on 16 vCPUs (AMD EPYC).", "Our DFT code, r²SCAN single point (10 atoms, 98 k-points): 5 s on 4 vCPUs (Intel Xeon 6975P-C).", "Our DFT code, HSE06 single point with band energies (10 atoms, 4×4×4 k-mesh, bands at 1 k-point): 23 s on 16 vCPUs (AMD EPYC).", "Our DFT code, r²SCAN single point with band energies (10 atoms, 6×6×6 k-mesh, bands at 4 k-points): 7 s on 4 vCPUs (Intel Xeon Platinum 8175M).", "Our DFT code, r²SCAN DFPT Γ-point phonons, permittivity and Born charges with their ground state (10 atoms, 98 k-points, further k-points of its own for the field's response): 24 s on 4 vCPUs (AMD EPYC).", "pydefect, finite-size charge corrections, 16 runs: 2 to 3 s each on 4 vCPUs (AMD EPYC), summing to 46 s.", "Its runs, timed or not, include those on the perfect crystal, and the semilocal search for the defect's structures."]}}